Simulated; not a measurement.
{"formula": "Ag2SnSeS2", "space_group": "Cmc2_1", "property": "point defect", "of": {"defect": "S vacancy"}, "method": {"name": "HSE06 supercell at one k-point, with the atoms held where r²SCAN+rVV10 left them after a search in PBEsol, and corrected for its size", "program": "VASP 6.6.1, with our DFT code for the band gap and the permittivities, and pydefect 0.10.1 for the correction", "known_error": "Seven anion vacancies' levels were 0.5 eV from measured ones on average."}, "notes": ["VASP then ran HSE06 on one of the defect's structures and on the perfect cell, with the atoms held. Those are the states that were stable in r²SCAN or might become so, and the hybrid hasn't tested any other charge. The valence-band top is the perfect cell's highest level, moved by r²SCAN's step from its k-point to the true top, and the gap of 1.0 eV is HSE06's by our DFT code. These values leave out spin–orbit coupling, which hardly changes the ground state's gap.", "The remaining notes are on the crystal's structure and ground state.", "r²SCAN+rVV10 puts Cu's and Ag's filled d levels too high, so such a compound's gap is typically 0.6 to 1.1 eV too narrow, and can close."], "caution": "Some of these results are doubtful; see the notes after them.", "structure": {"cell": {"a": 12.276, "b": 7.176, "c": 6.844}, "sites": [["Ag", "8b", 0.174, 0.1447, 0], ["Sn", "4a", 0, 0.3287, 0.4623], ["Se", "4a", 0, 0.3275, 0.8449], ["S", "8b", 0.164, 0.1797, 0.3644]], "relaxed_in": "r²SCAN+rVV10", "starting_structure": "a calculated one from the Alexandria database"}, "values": {"host_band_gap_eV": 1.04, "stable_charges": [0], "further_charges_may_be_stable": true, "transition_levels": []}, "ground_state": {"method": "r²SCAN+rVV10", "program": "our DFT code", "energy_above_hull_meV_per_atom": 40, "magnetic_order": "none"}, "repeats": [{"of": "the study of a defect in HSE06", "report": ["Our DFT code repeated one HSE06 run for each charge that counts, on the structure that was picked from VASP's runs, with its own PAW files. Counting from the valence-band top, it has no level in the gap. VASP's values are in brackets. The gap, the step from the supercell's k-point to the true valence-band top and the permittivity weren't repeated. Our DFT code's orbitals weren't examined, so VASP's runs decide which states count.", "VASP finds no donor level, and the states that our DFT code repeated give none. VASP finds no acceptor level, and the states that our DFT code repeated give none."], "run_times": {"this_calculation": ["Our DFT code, HSE06 single point, 2 runs (1 k-point): 39 s (47 atoms) and 83 s (48 atoms) on 16 vCPUs.", "Our DFT code, r²SCAN+rVV10 single point with band energies (12 atoms, 64 k-points, bands at 26 k-points): 50 s on 4 vCPUs (Intel Xeon).", "Together these used 36 vCPU-minutes."]}}], "notes_on_the_results": {"notes": ["Charges from +2 to 0 were calculated, in a supercell of 48 atoms whose images lie 9.9 Å apart. There, at one mean-value k-point, away from Γ, VASP relaxed six defect structures with PBEsol, and then, with r²SCAN+rVV10, the best at each charge that the defect held. A relaxation stops, often at its first step in the second functional, once it is predicted to gain under 4 meV more in the first or 8 meV in the second, and that gain is counted. One that runs out of steps may have up to 50 meV left. The size correction (after Kumagai and Oba) uses a static permittivity of 9.7 to 12.4 by axis, from our DFT code's perturbation theory with r²SCAN. That functional gives this crystal a direct gap of only 0.46 eV, so the permittivity is a rough one, from a coarse k-mesh that avoids the points of high symmetry.", "The defect is neutral at every Fermi level, with no level found in the gap. No positive state was found to be stable in the gap. No negative state was found to be stable in the gap.", "Counting from the valence-band top, the study from r²SCAN+rVV10's energies, in the same gap, has no level in the gap.", "At a charge of 0, its nearest Sn (at first 2.38 Å away) moves about 0.55 Å inwards, and its 3 nearest Ag (at first 2.52 Å away) move about 0.8 Å outwards.", "No run was made at a negative charge, since the search stops where PBEsol shows no level of the defect's own for more electrons, so such a state isn't ruled out."]}, "run_times": {"this_property": ["Our DFT code, r²SCAN single point, 2 runs (12 atoms): 15 s (36 k-points) and 34 s (128 k-points) on 4 vCPUs (AMD EPYC).", "Our DFT code, r²SCAN single point with band energies (12 atoms, 96 k-points, bands at 92 k-points): 16 s on 16 vCPUs (AMD EPYC).", "Our DFT code, r²SCAN single point with band energies (12 atoms, 96 k-points, bands at 4 k-points): 20 s on 4 vCPUs (AMD EPYC).", "Our DFT code, HSE06 single point with band energies (12 atoms, 64 k-points, bands at 1 k-point): 2.4 min on 16 vCPUs (Intel Xeon).", "Our DFT code, r²SCAN single point with band energies (12 atoms, 64 k-points, bands at 4 k-points): 34 s on 4 vCPUs (Intel Xeon).", "Our DFT code, r²SCAN DFPT permittivity and Born charges with their ground state (12 atoms, 36 k-points): 4.0 min on 16 vCPUs (Intel Xeon).", "Our DFT code, r²SCAN DFPT Γ-point phonons with their ground state (12 atoms, 36 k-points): 17 min on 16 vCPUs (Intel Xeon).", "pydefect, finite-size charge corrections, 3 runs: 2 to 3 s each on 4 vCPUs, summing to 7 s.", "Its runs, timed or not, include those on the perfect crystal, and the semilocal search for the defect's structures."]}}